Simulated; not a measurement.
{"formula": "KLa2CuS4", "space_group": "Cmcm", "property": "Bader charges", "method": {"name": "r²SCAN+rVV10, with Bader's analysis of the density", "program": "our DFT code", "known_error": "In our tests on over 100 crystals, our DFT code's and VASP's mean charges of an element differed by 0.01 e in the median, and by about 0.3 e at most, in perchlorates, where our DFT code's match a calculation with all the electrons."}, "notes": ["Sites are numbered by element in the order of the structure's list, and are given only where an element's atoms differ by 0.05 e or more.", "A Bader charge is not an oxidation state: in a salt it's usually smaller, and in an alloy it also counts how the atoms share the space.", "Our own script averages the atoms' charges, and gives any maximum of the density on a bond between two like atoms of a non-metal or metalloid to those atoms.", "The remaining notes are on the crystal's structure and ground state.", "r²SCAN+rVV10 puts Cu's and Ag's filled d levels too high, so such a compound's gap is typically 0.6 to 1.1 eV too narrow, and can close."], "structure": {"cell": {"a": 4.128, "b": 14.053, "c": 14.072}, "sites": [["K", "4c", 0, 0.1056, 0.25], ["La", "8f", 0, 0.3653, 0.0615], ["Cu", "4c", 0, 0.8361, 0.25], ["S", "4a", 0, 0, 0], ["S", "4c", 0, 0.4283, 0.25], ["S", "8f", 0, 0.2632, 0.6177]], "relaxed_in": "r²SCAN+rVV10", "starting_structure": "a calculated one from the Alexandria database"}, "values": {"mean_charges_e": {"K": 0.84, "La": 1.88, "Cu": 0.44, "S": -1.26}, "charges_of_unlike_sites_e": {"S1": -1.35, "S2": -1.18, "S3": -1.25}, "mean_basin_volumes_Å3": {"K": 21.5, "La": 20.9, "Cu": 14.4, "S": 31.6}}, "ground_state": {"method": "r²SCAN+rVV10", "program": "our DFT code", "energy_above_hull_meV_per_atom": 12, "magnetic_order": "none"}, "run_times": {"this_property": ["Our DFT code, r²SCAN+rVV10 single point with Bader charges (16 atoms, 96 k-points): 35 s on 16 vCPUs (Intel Xeon)."]}}